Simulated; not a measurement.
{"material": "amorphous SiO₂/largely crystalline HfO₂ with an oxide layer of 50% Ba and 50% Ga", "family": "dipole layers between amorphous silica and largely crystalline hafnia", "design": {"dopant": "Ga", "codopant": "Ba", "share": 50}, "added_cations_1e14_per_cm2": {"Ba": 3.63, "Ga": 3.63}, "method": "Learned potentials made this structure. NEP89 quenched the two films, and PET-MAD relaxed them, and then, with every mass set to 25 u, melted the middle of the stack at 5000 K, held it at 3200 K for 4.5 ps, cooled it to 1400 K in 9 ps and then to 100 K, and relaxed it. r²SCAN at 500 eV (PAW, Γ point, dipole correction) then relaxed it for up to 12 steps, towards 0.12 eV/Å. Atoms tagged 0 stayed where the potentials put them, and those tagged 2 moved as one body. The undoped stacks' and crystalline oxides' values were calculated beforehand in the DFT code, with the same PAW files. A threshold shift is the vacuum step of a blank, which is the same stack with a layer of HfO₂, less this stack's.", "check_against_measurements": "This method missed its check: for six elements, differences between mean shifts were 0.32 V off, where 0.25 was allowed and predicting no change gives 0.44. That supports a large change's direction, and not its size. The other quantities are unchecked. No measured shift was compared for Ba. No measured shift was compared for Ga.", "limits": "There is no silicon channel, gate metal or fixed charge, and the layer was put at the interface by hand. The potentials have no explicit long-range electrostatics. PET-MAD's energies favour large dipoles more than r²SCAN's do, so it probably exaggerates differences between layers. The slab's free faces can set its gap. The melt's height is fixed by an assumed volume for each oxide, which the added thickness mostly repeats.", "note": "This is one small glass. Its step scatters from glass to glass by 0.6 to 1.2 V, depending on the layer, so only the mean of many is a prediction. A state's shares are as the DFT code divides it among the atoms, and another division would give other shares.", "zero_of_the_shifts": "The blank only adds HfO₂ to HfO₂, which should shift nothing, yet its vacuum step lies 0.26 ± 0.05 V from that of the stack with no layer, for an unknown cause. So the zero of these shifts is unsure by about that much, and those from the blank were mostly more negative than the measured ones.", "threshold_shift_of_all_cells_V": {"mean": -0.695, "standard_error": 0.082, "cells": 128, "mean_from_the_stack_with_no_layer": -0.43}, "r2SCAN": {"vacuum_step_hafnia_less_silica_eV": 0.032, "slab_gap_eV": 3.612, "highest_filled_state_shares": {"O": 0.96, "Si": 0.0, "Hf": 0.04, "Ba": 0.0, "Ga": 0.0}, "lowest_empty_state_shares": {"O": 0.55, "Si": 0.03, "Hf": 0.3, "Ba": 0.09, "Ga": 0.04}, "threshold_shift_V": -2.418, "largest_force_left_eV_per_angstrom": 0.363, "dopants": {"Ba": {"effective_coordination_number": 5.59, "oxygen_bond_angstrom": 2.709, "share_of_its_oxygens_on_Si": 0.42, "share_of_its_oxygens_on_Hf": 0.58}, "Ga": {"effective_coordination_number": 4.17, "oxygen_bond_angstrom": 1.864, "share_of_its_oxygens_on_Si": 0.19, "share_of_its_oxygens_on_Hf": 0.81}}, "Si_O_Si_bridges": 44, "oxygens_on_one_Si": 8, "O_O_bonds": 0}, "structure_from_the_learned_potentials": {"cell_angstrom": [10.5, 10.5, 29.0], "elements": "O Si Si Si O O O Si O O O Si Si O Si O Si Si Si O Si O O Si O O O Si Si O O O O O Si O O Si O O Si O O O O Si O O Si O O O O Si O Si O O O Si Si O O Si O O O O O O O O Hf O O Hf O O O O Hf O O Hf Hf O Hf O O O Hf O Hf O O O O O Hf O Hf O O O Hf O O Hf O O Hf Hf O O Hf O O O O Hf Hf O O O O Hf O Hf O O Hf O O O Hf O O O Hf O Hf O O Hf O Ba O O Ga O Ga O O O Ba O O Ga Ba Ga Ba O", "tags": "111000111110010001101110010110011100010110000011001010110000011100100001212122111212211222111112212121112212111121222211221111222212112222221121111111111111111111", "positions_angstrom": [[5.064, 4.699, 13.888], [5.986, 5.628, 12.892], [6.674, 6.988, 9.073], [1.159, 3.825, 5.934], [6.919, 7.622, 5.95], [6.469, 1.469, 6.172], [1.322, 5.897, 11.563], [0.724, 4.428, 11.423], [9.396, 1.799, 12.894], [10.152, 9.907, 12.191], [4.393, 9.248, 11.188], [8.874, 3.632, 6.26], [10.361, 4.846, 8.435], [3.79, 2.668, 12.778], [3.841, 4.795, 5.738], [1.033, 4.197, 7.521], [7.846, 0.888, 6.849], [7.11, 1.204, 9.826], [4.219, 10.424, 10.041], [4.77, 3.497, 5.339], [6.247, 4.216, 10.106], [10.265, 1.014, 10.241], [10.449, 4.267, 12.899], [8.081, 8.376, 6.834], [1.217, 0.791, 8.171], [1.739, 3.151, 11.289], [1.856, 8.238, 7.352], [5.002, 3.025, 13.796], [0.626, 10.419, 9.386], [8.982, 2.022, 6.553], [10.392, 9.069, 8.804], [6.179, 4.67, 11.629], [6.361, 7.684, 10.496], [10.315, 4.332, 9.999], [2.26, 1.358, 7.068], [3.602, 4.779, 7.337], [3.718, 9.927, 8.562], [9.421, 0.787, 11.632], [2.317, 4.683, 5.146], [7.064, 2.818, 9.988], [2.702, 1.98, 11.828], [7.567, 8.204, 8.393], [1.594, 2.268, 5.92], [10.159, 4.002, 5.308], [4.715, 6.122, 5.417], [6.066, 3.047, 6.222], [4.992, 6.941, 12.54], [5.674, 0.536, 9.807], [0.318, 7.854, 7.828], [0.245, 6.421, 8.601], [1.636, 9.71, 10.483], [8.157, 9.908, 6.293], [1.852, 0.795, 12.602], [4.162, 3.597, 8.28], [7.916, 0.574, 11.091], [5.594, 8.31, 11.801], [7.372, 3.883, 5.698], [3.384, 2.216, 7.881], [7.768, 0.681, 8.434], [3.17, 9.232, 7.185], [5.41, 7.195, 6.426], [4.604, 4.062, 9.771], [7.138, 5.464, 9.459], [1.35, 9.818, 12.09], [5.585, 6.609, 7.942], [2.811, 0.039, 6.292], [3.374, 1.198, 10.581], [9.612, 7.793, 6.707], [8.996, 4.578, 7.582], [4.389, 8.449, 6.494], [5.712, 3.369, 7.794], [6.636, 9.008, 12.784], [4.167, 10.466, 23.425], [6.565, 8.534, 15.92], [5.639, 10.467, 22.04], [5.399, 8.351, 17.45], [2.874, 8.723, 23.798], [8.159, 6.965, 21.846], [1.493, 3.171, 17.964], [6.981, 8.809, 20.132], [10.446, 3.37, 14.725], [8.162, 3.466, 21.847], [1.891, 8.797, 20.193], [4.167, 3.466, 23.428], [6.751, 5.219, 22.332], [9.103, 8.158, 14.45], [0.429, 4.996, 18.12], [5.634, 6.967, 22.038], [0.068, 1.716, 23.848], [0.067, 8.718, 23.851], [8.42, 2.396, 17.314], [3.176, 4.914, 16.35], [2.771, 3.238, 19.741], [9.413, 1.431, 18.972], [1.575, 4.875, 19.9], [2.914, 10.467, 21.84], [5.315, 8.715, 23.854], [7.129, 0.752, 17.888], [9.419, 3.466, 23.429], [4.574, 6.582, 18.346], [1.5, 5.221, 22.326], [4.155, 1.568, 20.234], [9.932, 6.577, 19.062], [7.381, 6.111, 13.441], [1.504, 1.718, 22.325], [0.383, 6.97, 22.036], [7.057, 6.867, 18.006], [6.754, 1.716, 22.334], [1.584, 1.542, 20.026], [1.344, 10.175, 18.031], [8.046, 0.116, 19.681], [8.127, 7.185, 19.732], [5.639, 3.467, 22.041], [7.016, 5.444, 20.185], [1.503, 8.719, 22.324], [0.388, 10.468, 22.035], [0.066, 5.218, 23.851], [5.312, 5.218, 23.854], [10.207, 1.738, 16.508], [5.466, 1.785, 18.672], [9.417, 6.967, 23.428], [8.165, 10.46, 21.848], [4.549, 3.85, 19.134], [1.709, 2.512, 14.921], [3.853, 7.972, 16.261], [0.657, 8.35, 18.791], [2.912, 3.469, 21.844], [9.422, 10.464, 23.427], [8.125, 5.219, 23.802], [8.128, 1.719, 23.803], [3.025, 0.02, 19.636], [2.872, 5.223, 23.797], [4.645, 2.535, 15.281], [9.17, 4.103, 18.027], [6.752, 8.717, 22.331], [2.907, 6.976, 21.842], [0.386, 3.469, 22.036], [2.875, 1.72, 23.797], [4.164, 6.969, 23.426], [5.316, 1.716, 23.854], [5.977, 5.111, 18.604], [4.667, 9.902, 18.578], [8.125, 8.716, 23.804], [3.004, 2.964, 16.313], [6.785, 1.61, 20.225], [9.344, 7.21, 12.042], [0.231, 4.873, 15.935], [1.694, 8.668, 13.103], [7.486, 9.091, 14.448], [8.086, 0.272, 14.852], [0.601, 1.434, 18.228], [9.321, 9.023, 19.135], [6.556, 3.376, 17.674], [8.428, 3.113, 15.26], [2.641, 6.385, 13.694], [6.337, 2.37, 13.217], [1.428, 6.892, 17.58], [3.173, 6.536, 17.133], [0.202, 10.068, 15.084], [7.829, 1.824, 14.001], [8.296, 6.138, 15.771], [3.545, 1.713, 17.814]]}, "structure_after_r2SCAN": {"cell_angstrom": [10.5, 10.5, 29.0], "elements": "O Si Si Si O O O Si O O O Si Si O Si O Si Si Si O Si O O Si O O O Si Si O O O O O Si O O Si O O Si O O O O Si O O Si O O O O Si O Si O O O Si Si O O Si O O O O O O O O Hf O O Hf O O O O Hf O O Hf Hf O Hf O O O Hf O Hf O O O O O Hf O Hf O O O Hf O O Hf O O Hf Hf O O Hf O O O O Hf Hf O O O O Hf O Hf O O Hf O O O Hf O O O Hf O Hf O O Hf O Ba O O Ga O Ga O O O Ba O O Ga Ba Ga Ba O", "tags": "111000111110010001101110010110011100010110000011001010110000011100100001212122111212211222111112212121112212111121222211221111222212112222221121111111111111111111", "positions_angstrom": [[5.022, 4.624, 13.823], [5.906, 5.577, 12.807], [6.672, 6.991, 9.083], [1.159, 3.825, 5.934], [6.919, 7.622, 5.95], [6.469, 1.469, 6.172], [1.074, 5.64, 11.729], [0.433, 4.211, 11.433], [9.111, 1.414, 12.974], [10.1, 9.713, 12.066], [4.378, 9.247, 11.158], [8.874, 3.632, 6.26], [10.361, 4.846, 8.435], [3.428, 2.852, 12.711], [3.841, 4.795, 5.738], [1.033, 4.197, 7.521], [7.846, 0.888, 6.849], [7.058, 1.179, 9.796], [4.175, 10.437, 10.045], [4.77, 3.497, 5.339], [6.257, 4.18, 10.077], [10.169, 0.932, 10.249], [9.96, 3.939, 12.723], [8.081, 8.376, 6.834], [1.217, 0.791, 8.171], [1.403, 2.909, 11.225], [1.856, 8.238, 7.352], [4.73, 2.971, 13.678], [0.597, 10.42, 9.368], [8.982, 2.022, 6.553], [10.392, 9.069, 8.804], [6.189, 4.574, 11.609], [6.357, 7.704, 10.496], [10.19, 4.274, 9.935], [2.26, 1.358, 7.068], [3.602, 4.779, 7.337], [3.718, 9.927, 8.562], [9.297, 0.574, 11.596], [2.317, 4.683, 5.146], [7.091, 2.789, 9.975], [2.498, 1.901, 11.815], [7.567, 8.204, 8.393], [1.594, 2.268, 5.92], [10.159, 4.002, 5.308], [4.715, 6.122, 5.417], [6.066, 3.047, 6.222], [4.902, 6.863, 12.418], [5.586, 0.616, 9.738], [0.318, 7.854, 7.828], [0.245, 6.421, 8.601], [1.648, 9.691, 10.408], [8.157, 9.908, 6.293], [1.806, 0.61, 12.589], [4.162, 3.597, 8.28], [7.797, 0.42, 11.029], [5.544, 8.28, 11.803], [7.372, 3.883, 5.698], [3.384, 2.216, 7.881], [7.768, 0.681, 8.434], [3.17, 9.232, 7.185], [5.41, 7.195, 6.426], [4.603, 4.051, 9.766], [7.115, 5.456, 9.452], [1.301, 9.664, 11.997], [5.585, 6.609, 7.942], [2.811, 0.039, 6.292], [3.314, 1.191, 10.608], [9.612, 7.793, 6.707], [8.996, 4.578, 7.582], [4.389, 8.449, 6.494], [5.712, 3.369, 7.794], [6.485, 8.973, 12.882], [3.252, 9.924, 23.061], [6.091, 8.178, 15.878], [4.724, 9.925, 21.676], [4.836, 7.915, 17.382], [1.959, 8.182, 23.433], [7.244, 6.424, 21.482], [0.919, 2.736, 17.627], [6.055, 8.2, 19.522], [9.946, 2.999, 14.559], [7.247, 2.924, 21.483], [1.03, 8.267, 19.844], [3.252, 2.925, 23.064], [5.836, 4.678, 21.967], [8.866, 8.299, 14.699], [-0.326, 4.476, 17.84], [4.719, 6.426, 21.674], [-0.847, 1.174, 23.484], [-0.848, 8.176, 23.486], [7.634, 1.708, 16.809], [2.643, 4.673, 16.008], [2.004, 2.798, 19.442], [8.596, 0.725, 18.437], [0.723, 4.382, 19.656], [1.998, 9.926, 21.475], [4.4, 8.174, 23.489], [6.263, 0.025, 17.563], [8.504, 2.924, 23.064], [3.908, 6.127, 18.206], [0.585, 4.679, 21.962], [3.27, 1.134, 19.789], [9.024, 6.102, 18.44], [7.27, 6.141, 13.335], [0.589, 1.177, 21.96], [-0.532, 6.428, 21.671], [6.329, 6.186, 17.636], [5.839, 1.175, 21.969], [0.733, 1.12, 19.646], [0.541, 9.716, 17.746], [7.212, -0.459, 19.323], [7.32, 6.603, 19.4], [4.724, 2.926, 21.677], [6.104, 4.866, 19.837], [0.588, 8.177, 21.959], [-0.527, 9.927, 21.67], [-0.85, 4.676, 23.486], [4.397, 4.676, 23.49], [9.649, 1.34, 16.119], [4.652, 1.135, 18.242], [8.502, 6.426, 23.063], [7.25, 9.919, 21.483], [3.587, 3.306, 18.315], [1.27, 2.222, 14.72], [3.284, 7.614, 16.128], [-0.196, 7.908, 18.437], [1.996, 2.927, 21.48], [8.506, 9.923, 23.063], [7.21, 4.678, 23.437], [7.213, 1.177, 23.438], [2.155, -0.499, 19.312], [1.956, 4.681, 23.433], [4.306, 2.455, 15.125], [8.592, 3.368, 17.699], [5.837, 8.176, 21.967], [1.992, 6.435, 21.477], [-0.529, 2.928, 21.671], [1.96, 1.178, 23.432], [3.249, 6.427, 23.062], [4.4, 1.175, 23.489], [5.22, 4.521, 18.18], [3.835, 9.385, 18.424], [7.21, 8.175, 23.44], [2.559, 2.672, 16.114], [5.925, 0.995, 19.874], [9.354, 7.105, 12.264], [-0.323, 4.532, 15.735], [1.604, 8.445, 12.937], [7.158, 9.037, 14.669], [7.275, 0.346, 15.047], [-0.166, 1.079, 17.885], [8.548, 8.408, 19.236], [5.908, 2.702, 17.437], [7.884, 2.94, 14.991], [2.637, 6.175, 13.683], [5.895, 2.147, 12.938], [0.769, 6.457, 17.407], [2.518, 6.18, 17.002], [0.476, 9.862, 15.044], [7.369, 1.612, 13.772], [7.925, 5.939, 15.684], [2.899, 0.975, 17.153]]}, "run_times": ["melt and quench of 2 cells with the learned potential PET-MAD, 64 runs (162 atoms): 2,363 to 5,085 s each on 4 vCPUs (AMD EPYC, Intel Xeon).", "r²SCAN relaxation, 128 runs (162 atoms): 105 to 721 s each on 16 vCPUs (AMD EPYC, Intel Xeon).", "HSE06 single point, 4 runs (162 atoms): 420 to 1,134 s each on 16 vCPUs (AMD EPYC, Intel Xeon)."]}